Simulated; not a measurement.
{"formula": "MnNi7Bi2As2", "space_group": "I4/mmm", "property": "plasma frequency and Fermi velocity", "method": {"name": "r²SCAN", "program": "The DFT code and BoltzTraP2 26.3.1", "known_error": "In our tests on 28 metals, its plasma frequencies missed the measured ones by 13% in the median and were mostly too high, most of all in the magnets Fe and FeSn, at 1.7 and 2.6 times the measured."}, "notes": ["BoltzTraP2 interpolated the bands from 1872 irreducible k-points. The sums over the Fermi surface are at 300 K, without spin–orbit coupling. The plasma frequency is Drude's, unscreened. All electrons are taken to have one mean free path λ, which isn't calculated. Correlations that make electrons heavier are left out.", "These are the figures of the magnetic order that is given, and can change much with that order.", "The remaining notes are on the crystal's structure and ground state.", "r²SCAN can give a metal moments that are too large, or that the real one lacks, and can choose the wrong order."], "values": {"plasma_frequency_eV": 4.22, "rms_fermi_velocity_1e5_m_per_s": 4.77, "resistivity_times_mean_free_path_1e-16_ohm_m2": 15.0, "lowest_plasma_frequency_eV": 2.67, "highest_plasma_frequency_eV": 4.81, "resistivity_times_mean_free_path_along_best_axis_1e-16_ohm_m2": 11.8, "resistivity_times_mean_free_path_along_worst_axis_1e-16_ohm_m2": 33.3, "spin_polarisation_of_current_percent": -2}, "structure": {"cell": {"a": 3.664, "c": 28.193}, "sites": [["Mn", "2a", 0, 0, 0], ["Ni", "2b", 0, 0, 0.5], ["Ni", "4e", 0, 0, 0.3073], ["Ni", "8g", 0, 0.5, 0.0615], ["Bi", "4e", 0, 0, 0.2092], ["As", "4e", 0, 0, 0.3887]], "relaxed_in": "r²SCAN", "starting_structure": "a calculated one from the Alexandria database"}, "ground_state": {"method": "r²SCAN", "program": "dft", "energy_above_hull_meV_per_atom": 96, "magnetic_order": "ferromagnetic"}, "notes_on_the_results": {"notes": ["The plasma frequency is 4.81 eV in the ab plane and 2.67 along c, with a root mean square of 4.22.", "The resistivity times λ is 11.8 × 10⁻¹⁶ Ω m² in the ab plane and 33.3 along c, with a harmonic mean of 15.0.", "The mean plasma frequency is 2.95 eV for the majority spin and 3.02 eV for the minority spin, which add in squares. In these sums the two spins have 0.28 and 0.19 states per eV and atom, with root-mean-square velocities of 4.34 and 5.33 × 10⁵ m/s. With one relaxation time, the current's spin polarisation is 2%, in favour of the minority spin."]}, "run_times": {"this_property": ["r²SCAN single point with band energies, 14 runs (12 atoms, 484 k-points, spin-polarised): from 24 s (bands at 51 k-points) to 99 s (bands at 320 k-points) on 16 vCPUs, summing to 14 min.", "BoltzTraP2, band interpolation and Boltzmann transport, 5 runs (12 atoms): from 7 s (27 bands, 51 irreducible k-points) to 35 s (28 bands, 1,872 irreducible k-points) on 4 vCPUs (AMD EPYC), summing to 79 s.", "Together these used 3.8 vCPU-hours."]}}